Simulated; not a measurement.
{"formula": "Sr3GaSb3", "space_group": "P2_1/c", "property": "orbital make-up of the electronic states", "method": {"name": "r²SCAN+rVV10, with Löwdin's projections of the states", "program": "our DFT code", "known_error": "In our tests on 61 crystals, our DFT code and VASP agreed within 0.05 eV on a centre and 1 point on a share nine times in ten, but another choice of orbitals often changes a share by 10 to 60% of itself, and typically moves a centre by 0.1 eV, or by 0.3 for an early metal's d and 0.7 for a metal's p."}, "notes": ["Our DFT code projects the states on free atoms' orbitals, made orthogonal by Löwdin's method, and our own script averages over energy, so counts and shares are approximate.", "A shell's centre is the mean energy of the middle 80% of its filled states, over all its element's atoms, and its marks are the means around their 10% and 90% points. Its count includes its share of the bonds, so a formally empty shell has one too.", "Energies are from the valence-band top, and states are counted down to −17 eV. A shell may have gaps between its marks, so its centre is a mean and needn't be a level. Weight in a distant band can pull a mark far out, and the centre too.", "The shares of the highest filled and the lowest empty state are means over any states that are degenerate with them. Those within 0.3 eV can differ, since a flatter band nearby can outweigh that state.", "The rest of the states lies in shells that aren't named, such as most elements' outer s, or in no orbital, as between the atoms. Most metals' empty p shells aren't projected on, so their neighbours' counts and shares take in part of that weight.", "The empty d shell of Sr is projected on for the shares, and not for the counts.", "The d shell of Sr is wide enough to take in part of the neighbours' states, so its weight in the filled states can be too high.", "These states are calculated without spin–orbit coupling, which would split Sb 5p.", "The remaining notes are on the crystal's structure and ground state.", "Without spin–orbit coupling, a narrow gap in r²SCAN+rVV10 of a compound of Sb, Te, Hg or Tl can be too wide as well as too narrow.", "With spin–orbit coupling a gap in r²SCAN+rVV10 is usually too narrow, so it needn't be nearer the real one than the gap without."], "caution": "The crystal's structure or ground state is in some doubt; see the notes after the results.", "structure": {"cell": {"a": 11.739, "b": 14.505, "c": 13.486, "beta": 124.99}, "sites": [["Sr", "4e", 0.079, 0.0674, 0.1644], ["Sr", "4e", 0.1366, 0.7496, 0.6588], ["Sr", "4e", 0.139, 0.0711, 0.6817], ["Sr", "4e", 0.3517, 0.5756, 0.0242], ["Sr", "4e", 0.381, 0.5953, 0.5382], ["Sr", "4e", 0.4029, 0.2174, 0.5906], ["Ga", "4e", 0.1289, 0.2451, 0.3215], ["Ga", "4e", 0.3717, 0.0909, 0.1885], ["Sb", "4e", 0.1101, 0.7414, 0.8996], ["Sb", "4e", 0.1147, 0.0905, 0.426], ["Sb", "4e", 0.1547, 0.0994, 0.9492], ["Sb", "4e", 0.3513, 0.5673, 0.7747], ["Sb", "4e", 0.3659, 0.2377, 0.3197], ["Sb", "4e", 0.3913, 0.5931, 0.2959]], "relaxed_in": "r²SCAN+rVV10", "starting_structure": "a measured one from the Crystallography Open Database"}, "values": {"filled_shells": {"Ga 4s": {"electrons_per_atom": 1.2, "centre_eV": -7.2, "lower_mark_eV": -10.2, "upper_mark_eV": -4.8}, "Ga 4p": {"electrons_per_atom": 2.2, "centre_eV": null, "lower_mark_eV": null, "upper_mark_eV": -1.7}, "Sb 5s": {"electrons_per_atom": 1.7, "centre_eV": -8.73, "lower_mark_eV": -10.0, "upper_mark_eV": -5.7}, "Sb 5p": {"electrons_per_atom": 4.4, "centre_eV": -1.72, "lower_mark_eV": -3.7, "upper_mark_eV": -0.7}}, "shares_within_0.3_eV_of_the_valence_band_top_percent": {"Sb 5p": 86, "Sr 4d": 11, "Ga 4p": 1, "the rest": 2}, "shares_within_0.3_eV_of_the_conduction_band_bottom_percent": {"Sr 4d": 51, "Sb 5p": 26, "Ga 4s": 11, "Ga 4p": 2, "Sb 5s": 2, "the rest": 8}, "shares_of_the_highest_filled_state_percent": {"Sb 5p": 91, "Sr 4d": 6, "Ga 4p": 1, "the rest": 2}, "shares_of_the_lowest_empty_state_percent": {"Sr 4d": 57, "Sb 5p": 24, "Ga 4s": 10, "Sb 5s": 1, "Ga 4p": 1, "the rest": 7}}, "ground_state": {"method": "r²SCAN+rVV10", "program": "our DFT code", "energy_above_hull_meV_per_atom": 0, "magnetic_order": "none"}, "notes_on_the_results": {"notes": ["Part of Ga 4p lies far down, among the s bands, which pull its lower mark down to −8.9 eV, and can pull its centre too, which comes out at −4.18 eV, so neither is given as a value.", "The remaining notes are on the crystal's structure and ground state.", "The ground state's band edges weren't searched for again with spin–orbit coupling, so its gap with that may be too wide."]}, "run_times": {"this_property": ["Our DFT code, r²SCAN+rVV10 single point with density of states, 2 runs (56 atoms, 3×3×3 k-mesh, 100-point k-mesh for the density of states): 11 to 12 min each on 16 vCPUs (AMD EPYC).", "Of these, the runs added for the analysis of the shells (methods run: r²SCAN+rVV10) used 2.8 vCPU-hours.", "Of these, the runs added for the analysis of the band edges (methods run: r²SCAN+rVV10) used 3.1 vCPU-hours.", "A calculation may also rest on runs that weren't added for it."]}}